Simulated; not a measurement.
{"series": "Sn on Ba's site in different crystals", "what_changes": "the host, in order of its band gap", "about": "These values are gathered from the members' own records, and the series may have further members that aren't given here. A pair of members is compared in the methods that have both. The methods disagree on it if two put it in opposite orders, each by more than any stated margin, and it's otherwise too close to tell if one is within that margin. Signs are counted likewise. A percentage is null where the mean size is within the margin. Agreement between methods doesn't show that they're right.", "quantities": [{"quantity": "the donor level, at which it stops being positive, in eV below the conduction-band bottom", "methods_and_checks": ["Each member is one guest atom in a supercell at one k-point, corrected for the cell's size, and usually by a larger cell in r²SCAN, which in narrow gaps has four. With VASP its structures were searched for in PBEsol and relaxed in r²SCAN, with rVV10 where that is named. The hybrids HSE06 and DD-RSH-CAM, in our DFT code, start mainly from those and from each other's, and r²SCAN's levels are set against HSE06's band edges, so the three aren't independent. Spin–orbit coupling is left out. Where an element has several sites, members may be on different ones. A value that isn't settled is left out, and the members' own records have further doubts. On 104 measured levels r²SCAN was 14% of the gap off on average, which passed our mark. It missed on 3d metals on a site and in Ge. On 105 measured levels HSE06 was 13% of the gap off on average, which passed our mark. It missed on 3d metals on a site, on interstitials and in Ge. On 98 measured levels DD-RSH-CAM was 16% of the gap off on average, which passed our mark. It missed on 3d metals on a site, on interstitials, in Ge, on single acceptors, on interstitial hydrogen and on 3d metals. The tests of the method as it's run here weren't blind: the calculation, and our rules for which values count, were refined after results on those cases had been seen, though nothing was fitted to them. In earlier blind tests against measurement, all three passed our mark on hydrogen and missed it on single donors, and r²SCAN passed it on 3d metals and missed it on single acceptors. A level in the gap is never negative, so the tally of signs says nothing here."], "members": [{"member": "BaTiO3 (P4mm)", "note": "The host is probably unstable at 0 K.", "r²SCAN": 1.64, "HSE06": 1.62, "DD-RSH-CAM": 1.98}, {"member": "BaTiO3 (R3m)", "note": "It is (+2/0) in each method.", "r²SCAN": 2.23, "HSE06": 2.32, "DD-RSH-CAM": 2.75}], "agreement": {"margin": 0.05, "all methods": {"on_each_member's_sign": {"agree": 2, "disagree": 0}, "on_each_pair's_order": {"agree": 1, "disagree": 0}}, "HSE06 against r²SCAN": {"on_each_member's_sign": {"agree": 2, "disagree": 0}, "on_each_pair's_order": {"agree": 1, "disagree": 0}, "mean_difference": 0.035, "mean_absolute_difference_as_percent_of_the_mean_size": 2.8, "mean_absolute_difference_in_changes_between_members_as_percent_of_their_mean_size": 18.6}, "DD-RSH-CAM against r²SCAN": {"on_each_member's_sign": {"agree": 2, "disagree": 0}, "on_each_pair's_order": {"agree": 1, "disagree": 0}, "mean_difference": 0.43, "mean_absolute_difference_as_percent_of_the_mean_size": 22.2, "mean_absolute_difference_in_changes_between_members_as_percent_of_their_mean_size": 30.5}}}, {"quantity": "formation energy from the elements at 0 K, with the Fermi level in mid-gap, in eV", "methods_and_checks": ["The guest comes from its element at 0 K, and any atom that it replaces returns to its own, so no compound limits their chemical potentials. The Fermi level is in the middle of HSE06's gap, and each method has its own lowest charge there. The elements have r²SCAN's structures and magnetic orders in each method, but for weak moments and moves worth under 0.05 eV, and any change that r²SCAN found in a larger supercell is added in each. Unless it's noted otherwise, the r²SCAN and rev-vdW-DF2 values are VASP's, shifted by our DFT code's difference from it on single points in r²SCAN. The HSE06 value comes from the same code and supercells as its levels, with no dispersion forces. The rev-vdW-DF2 value comes from single points in VASP on r²SCAN's structures and spins, at each charge within 0.5 eV of the lowest in r²SCAN. HSE06's and rev-vdW-DF2's formation energies haven't been checked against measurements."], "members": [{"member": "BaTiO3 (P4mm)", "note": "The charge in mid-gap is +1 in r²SCAN, +1 in HSE06, 0 in rev-vdW-DF2. The host is probably unstable at 0 K.", "r²SCAN": 4.7, "HSE06": 4.54, "rev-vdW-DF2": 4.37}, {"member": "BaTiO3 (R3m)", "r²SCAN": 4.96, "HSE06": 4.81, "rev-vdW-DF2": 4.59}], "agreement": {"margin": 0.1, "all methods": {"on_each_member's_sign": {"agree": 2, "disagree": 0}, "on_each_pair's_order": {"agree": 1, "disagree": 0}}, "HSE06 against r²SCAN": {"on_each_member's_sign": {"agree": 2, "disagree": 0}, "on_each_pair's_order": {"agree": 1, "disagree": 0}, "mean_difference": -0.155, "mean_absolute_difference_as_percent_of_the_mean_size": 3.2, "mean_absolute_difference_in_changes_between_members_as_percent_of_their_mean_size": 3.8}, "rev-vdW-DF2 against r²SCAN": {"on_each_member's_sign": {"agree": 2, "disagree": 0}, "on_each_pair's_order": {"agree": 1, "disagree": 0}, "mean_difference": -0.35, "mean_absolute_difference_as_percent_of_the_mean_size": 7.2, "mean_absolute_difference_in_changes_between_members_as_percent_of_their_mean_size": 15.4}}}]}